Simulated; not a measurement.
{"formula": "Mg2HgSe3", "space_group": "Cc", "property": "point defect", "of": {"defect": "Mg on Hg's site"}, "method": {"name": "HSE06 supercell at one k-point, with the atoms held where r²SCAN+rVV10 left them after a search in PBEsol, and corrected for its size", "program": "VASP 6.6.1, with our DFT code for the band gap and the permittivities, and pydefect 0.10.1 for the correction"}, "notes": ["Charges from +2 to −2 were calculated, in a supercell of 48 atoms whose images lie 11.2 Å apart. There, at one mean-value k-point, away from Γ, VASP relaxed 15 defect structures with PBEsol, and then, with r²SCAN+rVV10, the best at each charge that the defect held. A relaxation stops, often at its first step in the second functional, once it is predicted to gain under 4 meV more in the first or 8 meV in the second, and that gain is counted. One that runs out of steps may have up to 50 meV left. The size correction (after Kumagai and Oba) uses a static permittivity of 9.6 to 10.8 by axis.", "An electron that might trap itself beside it wasn't sought. Only the nearest neighbours are listed, so longer bonds may be left out.", "The remaining notes are on the crystal's structure and ground state.", "The gap in r²SCAN+rVV10 is typically 20 to 30% too narrow, by our tests."], "structure": {"cell": {"a": 7.337, "b": 12.709, "c": 7.361, "beta": 109.6}, "sites": [["Mg", "4a", 0, 0.0821, 0], ["Mg", "4a", 0.0043, 0.2491, 0.5003], ["Hg", "4a", 0.0036, 0.4137, -0.0001], ["Se", "4a", 0.3707, 0.0876, 0.116], ["Se", "4a", 0.3745, 0.2571, 0.6309], ["Se", "4a", 0.3896, 0.4161, 0.1309]], "relaxed_in": "r²SCAN+rVV10", "starting_structure": "a calculated one from the Alexandria database"}, "values": {"host_band_gap_eV": 2.2, "stable_charges": [0], "transition_levels": []}, "ground_state": {"method": "r²SCAN+rVV10", "program": "our DFT code", "energy_above_hull_meV_per_atom": 33, "magnetic_order": "none"}, "notes_on_the_results": {"notes": ["VASP then ran HSE06 on one of the defect's structures and on the perfect cell, with the atoms held. Those are the states that were stable in r²SCAN or might become so, and the hybrid hasn't tested any other charge. The valence-band top is the perfect cell's highest level, moved by r²SCAN's step from its k-point to the true top, and the gap of 2.2 eV is HSE06's by our DFT code. These values leave out spin–orbit coupling, which narrows the ground state's gap by 0.10 eV.", "The defect is neutral at every Fermi level, with no level found in the gap. No positive state was found to be stable in the gap. No negative state was found to be stable in the gap.", "Counting from the valence-band top, the study from r²SCAN+rVV10's energies, in the same gap, has no level in the gap.", "At a charge of 0, it has 4 Se at 2.59 Å, where Hg had 4 Se at 2.67 Å."], "on_the_method": {"known_error": "This sort of defect wasn't checked systematically, but donors' levels deeper than 0.1 eV were 0.3 eV from measured ones on average, and anion vacancies' 0.5 eV."}}, "run_times": {"this_property": ["Our DFT code, r²SCAN single point, 2 runs (12 atoms): 9 s (3×3×3 k-mesh) and 46 s (5×5×5 k-mesh) on 4 vCPUs.", "Our DFT code, r²SCAN single point with band energies, 2 runs (12 atoms, 3×3×3 k-mesh): 12 s (bands at 13 k-points) and 52 s (bands at 78 k-points) on 4 vCPUs.", "Our DFT code, HSE06 single point with band energies (12 atoms, 3×3×3 k-mesh, bands at 2 k-points): 83 s on 16 vCPUs (AMD EPYC).", "Our DFT code, r²SCAN single point with band energies (12 atoms, 4×4×4 k-mesh, bands at 4 k-points): 14 s on 4 vCPUs (AMD EPYC 9R45).", "Our DFT code, r²SCAN DFPT Γ-point phonons, permittivity and Born charges with their ground state (12 atoms, 60 k-points, further k-points of its own for the field's response): 4.9 min on 4 vCPUs (AMD EPYC 9R45).", "pydefect, finite-size charge corrections, 16 runs: 2 to 3 s each on 4 vCPUs (AMD EPYC), summing to 38 s.", "Its runs, timed or not, include those on the perfect crystal, and the semilocal search for the defect's structures."]}}